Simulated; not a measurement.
{"formula": "CsNiUSe3", "space_group": "Cmcm", "property": "relaxed structure and formation energy", "method": {"name": "r²SCAN+rVV10", "program": "dft", "known_error": "On compounds of Pa to Cm in our tests, with or without rVV10, it missed over 50 measured formation enthalpies by 0.07 to 0.08 eV per atom and 147 volumes by 2.2% on average. Its competing phases and elements may have used any of our builds. Put on one zero, their energies agreed within 0.13 meV per atom in nine of ten, but about one magnetic run in fifty ended in another state."}, "notes": ["A learned potential took the relaxation's first steps, and DFT finished it. No distortion of lower symmetry was looked for, except any that an order of spins or orbitals brings, so the crystal may be unstable against one.", "The values with spin–orbit coupling rest on a further run, with no atom moved and the spins started along c. All the others leave it out. With Pa to Cm we haven't tested the coupling's effect on the formation energy against measurement, and it can differ much between functionals and between programs.", "The hull is built from a list of measured and predicted phases of these elements, in the same method. Most of those were relaxed by a learned potential and then loosely by DFT, which in a few left the potential's cell as it was.", "In our tests the cohesive energies of 22 transition metals missed by 0.4 eV per atom on average, and a compound carries its elements' errors in proportion.", "In our tests the cohesive energies of Th to Cm missed by up to 1 eV per atom.", "The states at the Fermi level are averaged over about 0.1 eV.", "A label such as Se1 counts that element's sites, in the structure's order.", "The formation energy is relative to bcc Cs, ferromagnetic fcc Ni, α-U and trigonal Se.", "Our list of phases has no other structure of this formula, so none was compared.", "A partly filled 5f shell has several states in r²SCAN, and a calculation can end in one that is up to 0.1 eV per atom above the lowest, with another gap and another ranking of the magnetic orders.", "The moments on uranium are the spins alone, without the orbital moment, which opposes the spin and is usually as large or larger. The real moments on uranium, and their order, may be quite different, or they may vanish.", "Uranium has no stable isotope, so this crystal is radioactive.", "r²SCAN puts the filled 5f levels of uranium too high and the empty ones too low, which can close a gap, and then makes its magnetic order unreliable.", "Without a U, r²SCAN+rVV10 can turn an insulating sulfide or selenide with moments into a metal, as r²SCAN did GaV₄S₈ in our tests, though most such metals had no gap in HSE06 either.", "r²SCAN+rVV10 can give a metal moments that are too large, or that the real one lacks, and can choose the wrong order."], "caution": "Some of these results are doubtful; see the notes after them.", "values": {"formation_energy_eV_per_atom": -1.295, "energy_above_hull_meV_per_atom": 0, "cohesive_energy_eV_per_atom": 4.6, "band_gap_eV": 0.0, "states_at_fermi_level_per_eV_per_atom": 0.32, "unenhanced_sommerfeld_coefficient_mJ_per_K2_per_mol_of_atoms": 0.76, "density_g_per_cm3": 6.54, "volume_Å3_per_atom": 28.19, "magnetic_order": "ferrimagnetic", "kind_of_order_is_decided_in_this_method": false, "net_moment_μB_per_formula_unit": 1.0, "formation_energy_with_spin_orbit_eV_per_atom": -1.299, "band_gap_with_spin_orbit_eV": 0.0, "states_at_fermi_level_with_spin_orbit_per_eV_per_atom": 0.37, "dimensions_of_bonding": 3, "is_polar": false, "nearest_neighbours_Å": {"Ni–Se": 2.4, "U–Se": 2.79, "Cs–Se": 3.58}, "neighbours": {"Cs": "8 Se (2 at 3.58, 4 at 3.61 and 2 at 3.84 Å)", "Ni": "4 Se (2 at 2.40 and 2 at 2.42 Å) [NiSe₄ tetrahedron]", "U": "6 Se (2 at 2.79 and 4 at 2.83 Å) [USe₆ octahedron]", "Se1": "2 Ni at 2.42 Å (113° apart), 2 U at 2.79 Å and 2 Cs at 3.58 Å", "Se2": "1 Ni at 2.40 Å, 2 U at 2.83 Å and 3 Cs (2 at 3.61 and 1 at 3.84 Å)"}, "shortest_distances_of_other_pairs_Å": {"Ni–U": 3.38}, "lowest_mixture_of_other_formulas": [{"formula": "Cs2U2Se5", "space_group": "Cmce", "share_of_atoms": 0.75, "formation_energy_eV_per_atom": -1.59, "structure_is_from": "Alexandria"}, {"formula": "Ni3Se2", "space_group": "R32", "share_of_atoms": 0.208, "formation_energy_eV_per_atom": -0.295, "structure_is_from": "the Materials Project"}, {"formula": "Ni", "share_of_atoms": 0.042}], "energy_above_that_mixture_meV_per_atom": -42}, "structure": {"cell": {"a": 4.025, "b": 15.772, "c": 10.656}, "sites": [["Cs", "4c", 0, 0.2609, 0.25], ["Ni", "4c", 0, 0.5336, 0.25], ["U", "4a", 0, 0, 0], ["Se", "4c", 0, 0.9484, 0.25], ["Se", "8f", 0, 0.3812, 0.5632]], "relaxed_in": "r²SCAN+rVV10", "before_relaxation": {"source": "a guess, made by putting other elements into another crystal's structure, and relaxing or resizing it with learned potentials", "space_group": "Cmcm", "cell": {"a": 4.02, "b": 16.232, "c": 10.625}, "sites": [["Cs", "4c", 0, 0.2605, 0.25], ["Ni", "4c", 0, 0.5335, 0.25], ["U", "4a", 0, 0, 0], ["Se", "4c", 0, 0.9479, 0.25], ["Se", "8f", 0, 0.3844, 0.5632]]}}, "notes_on_the_results": {"notes": ["Through its 4 Se, Ni shares edges with 4 U, and corners with 2 Ni (Ni–Se–Ni 113°). Through its 6 Se, U shares edges with 4 Ni and 2 U, and corners with 2 U (U–Se–U 146°). That count leaves out Cs.", "The relaxed crystal is itself among the listed phases, one built by analogy with a form of CsCuUSe₃.", "The magnetic order is undecided, since the lowest states are too close to rank with confidence."]}, "run_times": {"relaxation_and_ground_state": ["The learned potential PET-OMat, first guess at the structure, which DFT may not use (12 atoms): 9 s on 4 vCPUs (Intel Xeon).", "r²SCAN+rVV10 single point (12 atoms, 48 k-points, spin-polarised): 3.6 min on 4 vCPUs (Intel Xeon).", "r²SCAN+rVV10 single point, 2 runs (spin-polarised, light settings): 78 s (24 atoms, 60 k-points) and 96 s (12 atoms, 120 k-points) on 16 vCPUs (AMD EPYC).", "r²SCAN+rVV10 relaxation (12 atoms, 120 k-points, spin-polarised, 7 steps): 3.0 min on 16 vCPUs (AMD EPYC).", "r²SCAN+rVV10 single point (12 atoms, 120 k-points, light settings): 20 s on 4 vCPUs (Intel Xeon).", "r²SCAN+rVV10 single point, 13 runs (spin-polarised): from 7 s (12 atoms, 120 k-points, light settings) to 61 s (24 atoms, 72 k-points, light settings) on 16 vCPUs, summing to 6.7 min.", "r²SCAN+rVV10 single point with band energies, 2 runs (12 atoms, 288 k-points, spin-polarised): 30 s (bands at 160 k-points) and 34 s (bands at 8 k-points) on 16 vCPUs.", "r²SCAN+rVV10 single point with density of states (12 atoms, 81 k-points, 648-point k-mesh for the density of states, spin-polarised): 29 s on 16 vCPUs (Intel Xeon).", "r²SCAN+rVV10+SOC single point with density of states (12 atoms, 81 k-points, 648-point k-mesh for the density of states): 65 s on 16 vCPUs (AMD EPYC).", "Together these used 4.4 vCPU-hours."]}}